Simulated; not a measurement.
{"formula": "SrNbO3", "space_group": "Pnma", "property": "shifts of the vibrations at Γ with pressure", "method": {"name": "harmonic modes at Γ, from force constants by perturbation theory in r²SCAN, in cells with 2% less and more volume, with the shape and atoms relaxed", "program": "The DFT code, with our own scripts for the modes and their slopes", "known_error": "In our only test on a metal, Sb, the slope was nearly twice the measured one, while in 14 insulators without moments, half of 62 measured slopes, all under 10 cm⁻¹ per GPa, were met within 0.4."}, "notes": ["A Grüneisen parameter is −d ln ν/d ln V, and a slope is that times the frequency over the bulk modulus, both at zero pressure and 0 K.", "In our tests, two codes' Grüneisen parameters differed by up to 0.15 for lines above 170 cm⁻¹, and mostly by up to 0.4 for those from 90 to 150, and none under 90 was compared. For a line near 90 cm⁻¹ that pressure softens fast, they were −5.9 and −4.4.", "In our tests on 20 non-magnetic metals in r²SCAN, 1.5 times the k-points along each axis changed the highest line's Grüneisen parameter by 3% or less in 18, and by 10 and 14% in the other two.", "The k-points can move a metal's low modes far: in our tests a denser mesh raised one by half in one metal, and made a large imaginary one real in another."], "caution": "Some of these results are doubtful; see the notes after them.", "structure": {"cell": {"a": 5.687, "b": 8.08, "c": 5.692}, "sites": [["Sr", "4c", 0.0119, 0.25, 0.5001], ["Nb", "4a", 0, 0, 0], ["O", "4c", 0.4965, 0.25, 0.4687], ["O", "8d", 0.224, 0.5158, 0.276]], "relaxed_in": "r²SCAN", "starting_structure": "a measured one from the Crystallography Open Database"}, "values": {"highest_mode_slope_cm-1_per_GPa": 6.1, "highest_mode_gruneisen_parameter": 1.5, "least_gruneisen_parameter_of_modes_from_50_cm-1": 0.1, "modes": [{"frequency_cm-1": 55, "symmetry": "B2g", "allowed_in": "Raman", "gruneisen_parameter": 6.7, "slope_cm-1_per_GPa": 2.1, "kinetic_energy_and_motion": "O 74%, Sr 26%"}, {"frequency_cm-1": 68, "symmetry": "Ag", "allowed_in": "Raman", "gruneisen_parameter": 4.4, "slope_cm-1_per_GPa": 1.7, "kinetic_energy_and_motion": "Sr 58%, O 42%"}, {"frequency_cm-1": 88, "symmetry": "Ag", "allowed_in": "Raman", "gruneisen_parameter": 5.6, "slope_cm-1_per_GPa": 2.8, "kinetic_energy_and_motion": "O 65%, Sr 35%"}, {"frequency_cm-1": 91, "symmetry": "Au", "allowed_in": "neither Raman nor infrared", "gruneisen_parameter": 4.0, "slope_cm-1_per_GPa": 2.0, "kinetic_energy_and_motion": "Sr 95%"}, {"frequency_cm-1": 98, "symmetry": "B2g", "allowed_in": "Raman", "gruneisen_parameter": 4.1, "slope_cm-1_per_GPa": 2.2, "kinetic_energy_and_motion": "Sr 84%, O 16%"}, {"frequency_cm-1": 98, "symmetry": "B1g", "allowed_in": "Raman", "gruneisen_parameter": 4.1, "slope_cm-1_per_GPa": 2.3, "kinetic_energy_and_motion": "O 82%, Sr 18%"}, {"frequency_cm-1": 99, "symmetry": "B1u", "allowed_in": "infrared", "gruneisen_parameter": 3.2, "slope_cm-1_per_GPa": 1.8, "kinetic_energy_and_motion": "Sr 88%"}, {"frequency_cm-1": 100, "symmetry": "B3u", "allowed_in": "infrared", "gruneisen_parameter": 3.5, "slope_cm-1_per_GPa": 1.9, "kinetic_energy_and_motion": "Sr 82%"}, {"frequency_cm-1": 123, "symmetry": "B3g", "allowed_in": "Raman", "gruneisen_parameter": 3.8, "slope_cm-1_per_GPa": 2.6, "kinetic_energy_and_motion": "Sr 100%"}, {"frequency_cm-1": 123, "symmetry": "B2u", "allowed_in": "infrared", "gruneisen_parameter": 1.8, "slope_cm-1_per_GPa": 1.2, "kinetic_energy_and_motion": "Nb 62%, O 26%"}, {"frequency_cm-1": 124, "symmetry": "Ag", "allowed_in": "Raman", "gruneisen_parameter": 4.0, "slope_cm-1_per_GPa": 2.8, "kinetic_energy_and_motion": "Sr 91%"}, {"frequency_cm-1": 124, "symmetry": "B3u", "allowed_in": "infrared", "gruneisen_parameter": 4.6, "slope_cm-1_per_GPa": 3.2, "kinetic_energy_and_motion": "Sr 71%, Nb 18%"}, {"frequency_cm-1": 125, "symmetry": "Au", "allowed_in": "neither Raman nor infrared", "gruneisen_parameter": 1.3, "slope_cm-1_per_GPa": 0.9, "kinetic_energy_and_motion": "Nb 71%, O 25%"}, {"frequency_cm-1": 125, "symmetry": "B2g", "allowed_in": "Raman", "gruneisen_parameter": 4.2, "slope_cm-1_per_GPa": 2.9, "kinetic_energy_and_motion": "Sr 90%"}, {"frequency_cm-1": 129, "symmetry": "B1u", "allowed_in": "infrared", "gruneisen_parameter": 4.7, "slope_cm-1_per_GPa": 3.4, "kinetic_energy_and_motion": "Sr 66%, Nb 20%"}, {"frequency_cm-1": 130, "symmetry": "B2u", "allowed_in": "infrared", "gruneisen_parameter": 4.5, "slope_cm-1_per_GPa": 3.3, "kinetic_energy_and_motion": "Sr 50%, Nb 34%, O 16%"}, {"frequency_cm-1": 157, "symmetry": "B1g", "allowed_in": "Raman", "gruneisen_parameter": 3.3, "slope_cm-1_per_GPa": 3.0, "kinetic_energy_and_motion": "Sr 81%, O 19%"}, {"frequency_cm-1": 158, "symmetry": "Ag", "allowed_in": "Raman", "gruneisen_parameter": 6.3, "slope_cm-1_per_GPa": 5.6, "kinetic_energy_and_motion": "O 84%, Sr 16%"}, {"frequency_cm-1": 169, "symmetry": "Au", "allowed_in": "neither Raman nor infrared", "gruneisen_parameter": 0.1, "slope_cm-1_per_GPa": 0.1, "kinetic_energy_and_motion": "Nb 93%"}, {"frequency_cm-1": 229, "symmetry": "B3u", "allowed_in": "infrared", "gruneisen_parameter": 2.33, "slope_cm-1_per_GPa": 3.0, "kinetic_energy_and_motion": "Nb 68%, O 32%"}, {"frequency_cm-1": 245, "symmetry": "B1u", "allowed_in": "infrared", "gruneisen_parameter": 1.61, "slope_cm-1_per_GPa": 2.2, "kinetic_energy_and_motion": "Nb 51%, O 45%"}, {"frequency_cm-1": 254, "symmetry": "B3u", "allowed_in": "infrared", "gruneisen_parameter": 2.03, "slope_cm-1_per_GPa": 2.9, "kinetic_energy_and_motion": "Nb 52%, O 43%"}, {"frequency_cm-1": 285, "symmetry": "Ag", "allowed_in": "Raman", "gruneisen_parameter": 0.41, "slope_cm-1_per_GPa": 0.7, "kinetic_energy_and_motion": "O 100%"}, {"frequency_cm-1": 300, "symmetry": "B2g", "allowed_in": "Raman", "gruneisen_parameter": 1.04, "slope_cm-1_per_GPa": 1.8, "kinetic_energy_and_motion": "O 100%"}, {"frequency_cm-1": 305, "symmetry": "B3u", "allowed_in": "infrared", "gruneisen_parameter": 0.71, "slope_cm-1_per_GPa": 1.2, "kinetic_energy_and_motion": "O 98%"}, {"frequency_cm-1": 309, "symmetry": "B3g", "allowed_in": "Raman", "gruneisen_parameter": 0.88, "slope_cm-1_per_GPa": 1.5, "kinetic_energy_and_motion": "O 100%"}, {"frequency_cm-1": 310, "symmetry": "B1g", "allowed_in": "Raman", "gruneisen_parameter": 1.09, "slope_cm-1_per_GPa": 1.9, "kinetic_energy_and_motion": "O 99%"}, {"frequency_cm-1": 313, "symmetry": "B1u", "allowed_in": "infrared", "gruneisen_parameter": 0.92, "slope_cm-1_per_GPa": 1.6, "kinetic_energy_and_motion": "O 97%"}, {"frequency_cm-1": 313, "symmetry": "Au", "allowed_in": "neither Raman nor infrared", "gruneisen_parameter": 0.84, "slope_cm-1_per_GPa": 1.5, "kinetic_energy_and_motion": "O 77%, Nb 23%"}, {"frequency_cm-1": 314, "symmetry": "B2u", "allowed_in": "infrared", "gruneisen_parameter": 0.97, "slope_cm-1_per_GPa": 1.7, "kinetic_energy_and_motion": "Nb 98%"}, {"frequency_cm-1": 314, "symmetry": "Au", "allowed_in": "neither Raman nor infrared", "gruneisen_parameter": 1.0, "slope_cm-1_per_GPa": 1.8, "kinetic_energy_and_motion": "Nb 75%, O 24%"}, {"frequency_cm-1": 314, "symmetry": "B1u", "allowed_in": "infrared", "gruneisen_parameter": 1.0, "slope_cm-1_per_GPa": 1.8, "kinetic_energy_and_motion": "Nb 99%"}, {"frequency_cm-1": 335, "symmetry": "B1u", "allowed_in": "infrared", "gruneisen_parameter": 1.1, "slope_cm-1_per_GPa": 2.1, "kinetic_energy_and_motion": "O 98%"}, {"frequency_cm-1": 342, "symmetry": "B2u", "allowed_in": "infrared", "gruneisen_parameter": 0.74, "slope_cm-1_per_GPa": 1.4, "kinetic_energy_and_motion": "O 76%, Nb 24%"}, {"frequency_cm-1": 346, "symmetry": "Au", "allowed_in": "neither Raman nor infrared", "gruneisen_parameter": 0.91, "slope_cm-1_per_GPa": 1.8, "kinetic_energy_and_motion": "O 76%, Nb 23%"}, {"frequency_cm-1": 361, "symmetry": "B3u", "allowed_in": "infrared", "gruneisen_parameter": 0.61, "slope_cm-1_per_GPa": 1.2, "kinetic_energy_and_motion": "O 66%, Nb 34%"}, {"frequency_cm-1": 363, "symmetry": "B1u", "allowed_in": "infrared", "gruneisen_parameter": 0.75, "slope_cm-1_per_GPa": 1.5, "kinetic_energy_and_motion": "O 68%, Nb 32%"}, {"frequency_cm-1": 366, "symmetry": "B2u", "allowed_in": "infrared", "gruneisen_parameter": 0.79, "slope_cm-1_per_GPa": 1.6, "kinetic_energy_and_motion": "O 68%, Nb 32%"}, {"frequency_cm-1": 408, "symmetry": "B3u", "allowed_in": "infrared", "gruneisen_parameter": 0.36, "slope_cm-1_per_GPa": 0.8, "kinetic_energy_and_motion": "O 59%, Nb 38%"}, {"frequency_cm-1": 410, "symmetry": "B2g", "allowed_in": "Raman", "gruneisen_parameter": 0.46, "slope_cm-1_per_GPa": 1.1, "kinetic_energy_and_motion": "O 100%"}, {"frequency_cm-1": 412, "symmetry": "B1u", "allowed_in": "infrared", "gruneisen_parameter": 0.41, "slope_cm-1_per_GPa": 0.9, "kinetic_energy_and_motion": "O 58%, Nb 39%"}, {"frequency_cm-1": 415, "symmetry": "B3g", "allowed_in": "Raman", "gruneisen_parameter": 0.7, "slope_cm-1_per_GPa": 1.6, "kinetic_energy_and_motion": "O 100%"}, {"frequency_cm-1": 416, "symmetry": "Ag", "allowed_in": "Raman", "gruneisen_parameter": 0.69, "slope_cm-1_per_GPa": 1.6, "kinetic_energy_and_motion": "O 100%"}, {"frequency_cm-1": 430, "symmetry": "B2g", "allowed_in": "Raman", "gruneisen_parameter": 0.86, "slope_cm-1_per_GPa": 2.1, "kinetic_energy_and_motion": "O 100%"}, {"frequency_cm-1": 473, "symmetry": "B3u", "allowed_in": "infrared", "gruneisen_parameter": 0.4, "slope_cm-1_per_GPa": 1.1, "kinetic_energy_and_motion": "O 68%, Nb 32%"}, {"frequency_cm-1": 553, "symmetry": "Au", "allowed_in": "neither Raman nor infrared", "gruneisen_parameter": 2.36, "slope_cm-1_per_GPa": 7.3, "kinetic_energy_and_motion": "O 93%; stretches Nb–O"}, {"frequency_cm-1": 565, "symmetry": "B2u", "allowed_in": "infrared", "gruneisen_parameter": 2.09, "slope_cm-1_per_GPa": 6.6, "kinetic_energy_and_motion": "O 95%; stretches Nb–O"}, {"frequency_cm-1": 569, "symmetry": "Au", "allowed_in": "neither Raman nor infrared", "gruneisen_parameter": 2.14, "slope_cm-1_per_GPa": 6.9, "kinetic_energy_and_motion": "O 95%; stretches Nb–O"}, {"frequency_cm-1": 582, "symmetry": "Ag", "allowed_in": "Raman", "gruneisen_parameter": 2.02, "slope_cm-1_per_GPa": 6.6, "kinetic_energy_and_motion": "O 100%; stretches Nb–O"}, {"frequency_cm-1": 583, "symmetry": "B3u", "allowed_in": "infrared", "gruneisen_parameter": 1.93, "slope_cm-1_per_GPa": 6.3, "kinetic_energy_and_motion": "O 95%; stretches Nb–O"}, {"frequency_cm-1": 586, "symmetry": "B1u", "allowed_in": "infrared", "gruneisen_parameter": 1.98, "slope_cm-1_per_GPa": 6.5, "kinetic_energy_and_motion": "O 96%; stretches Nb–O"}, {"frequency_cm-1": 587, "symmetry": "B2u", "allowed_in": "infrared", "gruneisen_parameter": 2.0, "slope_cm-1_per_GPa": 6.6, "kinetic_energy_and_motion": "O 95%; stretches Nb–O"}, {"frequency_cm-1": 591, "symmetry": "B1g", "allowed_in": "Raman", "gruneisen_parameter": 2.02, "slope_cm-1_per_GPa": 6.7, "kinetic_energy_and_motion": "O 100%; stretches Nb–O"}, {"frequency_cm-1": 649, "symmetry": "B1g", "allowed_in": "Raman", "gruneisen_parameter": 1.75, "slope_cm-1_per_GPa": 6.4, "kinetic_energy_and_motion": "O 100%; stretches Nb–O"}, {"frequency_cm-1": 655, "symmetry": "B3g", "allowed_in": "Raman", "gruneisen_parameter": 1.79, "slope_cm-1_per_GPa": 6.6, "kinetic_energy_and_motion": "O 100%; stretches Nb–O"}, {"frequency_cm-1": 666, "symmetry": "B2g", "allowed_in": "Raman", "gruneisen_parameter": 1.69, "slope_cm-1_per_GPa": 6.3, "kinetic_energy_and_motion": "O 100%; stretches Nb–O"}, {"frequency_cm-1": 728, "symmetry": "B3g", "allowed_in": "Raman", "gruneisen_parameter": 1.5, "slope_cm-1_per_GPa": 6.1, "kinetic_energy_and_motion": "O 100%; stretches Nb–O"}], "bulk_modulus_GPa": 178, "percent_change_of_axes_for_1_percent_of_volume": {"a": 0.36, "b": 0.3, "c": 0.34}}, "ground_state": {"method": "r²SCAN", "program": "dft", "energy_above_hull_meV_per_atom": 0, "magnetic_order": "none"}, "notes_on_the_results": {"notes": ["If it's really a metal, free electrons largely hide the infrared lines.", "A separate calculation of its harmonic spectrum, by frozen waves, found no imaginary mode at its own wavevectors."]}, "run_times": {"this_property": ["r²SCAN relaxation in a fixed cell, 8 runs (20 atoms, 350 k-points): from 21 s (3 steps) to 38 s (4 steps) on 16 vCPUs (AMD EPYC), summing to 3.6 min.", "r²SCAN DFPT Γ-point phonons with their ground state, 3 runs (20 atoms, 350 k-points): 27 to 38 min each on 16 vCPUs (AMD EPYC), summing to 1.7 h.", "Together these used 28 vCPU-hours."]}}